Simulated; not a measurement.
{"formula": "FrSr(BH4)3", "space_group": "P2_12_12", "property": "band gap", "method": {"name": "HSE06, without phonons or spin–orbit coupling, but for the values that name the coupling", "program": "dft"}, "notes": ["The change that spin–orbit coupling makes to the gap is from HSE06 made self-consistent with it.", "The remaining notes are on the crystal's structure and ground state.", "Nearly all the compounds of Fr from which the hull is built are copies of like elements' compounds, so a missing competing phase is likelier than usual."], "structure": {"cell": {"a": 7.933, "b": 8.234, "c": 6.109}, "sites": [["Fr", "2a", 0, 0, 0.0436], ["Sr", "2b", 0, 0.5, 0.4822], ["B", "2b", 0, 0.5, 0.9827], ["B", "4c", 0.1887, 0.8134, 0.5611], ["H", "4c", 0.0754, 0.5993, 0.0953], ["H", "4c", 0.1029, 0.4275, 0.8701], ["H", "4c", 0.0578, 0.7733, 0.6491], ["H", "4c", 0.1934, 0.2804, 0.3173], ["H", "4c", 0.2084, 0.7439, 0.3862], ["H", "4c", 0.181, 0.9597, 0.5297]], "relaxed_in": "r²SCAN", "starting_structure": "a guess, made by putting other elements into another crystal's structure, with its cell estimated from like compounds, by learned potentials and a fit to DFT's volumes"}, "values": {"band_gap_eV": 7.03, "gap_type": "direct", "valence_top_at": "Γ", "conduction_bottom_at": "Γ", "least_direct_gap_eV": 7.03, "band_gap_with_spin_orbit_eV": 7.01, "least_direct_gap_with_spin_orbit_eV": 7.01}, "ground_state": {"method": "r²SCAN", "program": "dft", "energy_above_hull_meV_per_atom": 0, "band_gap_eV": 6.22, "band_gap_with_spin_orbit_eV": 6.21, "magnetic_order": "none"}, "notes_on_the_results": {"on_the_method": {"known_error": "In our tests on 19 crystals other than halides to which it gave over 6 eV, HSE06 missed the measured gap, mostly an edge of absorption, by 0.65 eV on average, and was usually too narrow."}}, "run_times": {"this_property": ["HSE06 single point with band energies (34 atoms, 3×3×3 k-mesh, bands at 8 k-points): 32 s on 16 vCPUs (Intel Xeon).", "HSE06 single point (34 atoms, 12 k-points): 8 s on 16 vCPUs (AMD EPYC).", "HSE06+SOC single point (34 atoms, 12 k-points): 5.3 min on 32 vCPUs (Intel Xeon).", "Together these used 3.0 vCPU-hours."]}}